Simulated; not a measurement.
{"formula": "La4GaAl3", "space_group": "Pmm2", "property": "magnetic moments under pressure", "method": {"name": "r²SCAN, from cells of slightly less and more volume with the shape and atoms relaxed, at 0 K", "program": "dft", "known_error": "In our tests of r²SCAN on three strongly magnetic metals, the net moment's fall with pressure was within 12% of the measured one in two of them, but three times too small in YFe₂, and in 29 crystals whose d ln m/d ln V was 1 or more, another meta-GGA found no magnetic order in half, and typically differed by a factor of two in the rest."}, "caution": "Some of these results are doubtful; see the notes after them.", "structure": {"cell": {"a": 4.33, "b": 4.673, "c": 11.621}, "sites": [["La", "1a", 0, 0, 0], ["La", "1b", 0, 0.5, 0.4901], ["La", "1c", 0.5, 0, 0.715], ["La", "1d", 0.5, 0.5, 0.2139], ["Ga", "1a", 0, 0, 0.2872], ["Al", "1b", 0, 0.5, 0.7884], ["Al", "1c", 0.5, 0, 0.4156], ["Al", "1d", 0.5, 0.5, 0.9206]], "relaxed_in": "r²SCAN", "starting_structure": "a calculated one from the Alexandria database"}, "values": {"log_moment_slope_with_log_volume": null, "hydrostatic_bulk_modulus_GPa": 44.5}, "ground_state": {"method": "r²SCAN", "program": "dft", "energy_above_hull_meV_per_atom": 38, "magnetic_order": "ferromagnetic", "kind_of_order_is_decided_in_this_method": false}, "notes_on_the_results": {"notes": ["With 2% less and more volume (steps of 0.02 in ln V), and the shape and atoms relaxed, in the same magnetic order, the pressure changes by +0.91 and −0.87 GPa, which is a bulk modulus of 44.5 GPa. Each 1% of volume changes a by 0.29%, b by 0.38% and c by 0.33%.", "The integral of the spin density's size, which is 0.10 μB per atom, changes by −1.50% when squeezed and by +0.78% when stretched. Those make no single slope, as where the spin state changes. The squeezed side alone gives a d ln m/d ln V of 0.75 and the stretched side 0.39, and neither counts as a result.", "The remaining notes are on the crystal's structure and ground state.", "The magnetic order is undecided, since a rougher run with opposed spins, which are slight within the atomic spheres, ended near or below parallel spins and wasn't followed up. DFT often gives a metal weak moments that the real one lacks, so this one's may not be real."]}, "run_times": {"this_property": ["r²SCAN relaxation in a fixed cell, 8 runs (8 atoms, 384 k-points, spin-polarised): from 59 s (3 steps) to 2.4 min (2 steps) on 16 vCPUs, summing to 14 min."]}}